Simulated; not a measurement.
{"formula": "Rb2Ti6O13", "space_group": "C2/m", "property": "orbital make-up of the electronic states", "method": {"name": "r²SCAN, with Löwdin's projections of the states", "program": "our DFT code", "known_error": "In our tests on 61 crystals, our DFT code and VASP agreed within 0.05 eV on a centre and 1 point on a share nine times in ten, but another choice of orbitals often changes a share by 10 to 60% of itself, and typically moves a centre by 0.1 eV, or by 0.3 for an early metal's d and 0.7 for a metal's p."}, "notes": ["Our DFT code projects the states on free atoms' orbitals, made orthogonal by Löwdin's method, and our own script averages over energy, so counts and shares are approximate.", "A shell's centre is the mean energy of the middle 80% of its filled states, over all its element's atoms, and its marks are the means around their 10% and 90% points. Its count includes its share of the bonds, so a formally empty shell has one too.", "What a shell has below the lowest energy that is counted, as in the 2s bands of N, O and F, is left out, so its count can be short.", "Energies are from the valence-band top, and states are counted down to −12 eV, or −17 for Rb 4p. A shell may have gaps between its marks, so its centre is a mean and needn't be a level. Weight in a distant band can pull a mark far out, and the centre too.", "The shares of the highest filled and the lowest empty state are means over any states that are degenerate with them. Those within 0.3 eV can differ, since a flatter band nearby can outweigh that state.", "The rest of the states lies in shells that aren't named, such as most elements' outer s, or in no orbital, as between the atoms. Most metals' empty p shells aren't projected on, so their neighbours' counts and shares take in part of that weight.", "These states are calculated without spin–orbit coupling, which would split Rb 4p.", "The remaining notes are on the crystal's structure and ground state.", "In a wide-gap oxide of Ti, V, Nb, Ta, Mo or W, the gap in r²SCAN is typically 0 to 15% below the measured edge of absorption, by our tests."], "structure": {"cell": {"a": 15.974, "b": 3.812, "c": 9.123, "beta": 100.49}, "sites": [["Rb", "4i", 0.455, 0, 0.2503], ["Ti", "4i", 0.1144, 0, 0.0953], ["Ti", "4i", 0.1742, 0, 0.4376], ["Ti", "4i", 0.234, 0, 0.78], ["O", "2a", 0, 0, 0], ["O", "4i", 0.0824, 0, 0.2896], ["O", "4i", 0.1393, 0, 0.6155], ["O", "4i", 0.1697, 0, 0.9172], ["O", "4i", 0.2383, 0, 0.2383], ["O", "4i", 0.2963, 0, 0.5718], ["O", "4i", 0.3588, 0, 0.89]], "relaxed_in": "r²SCAN", "starting_structure": "a calculated one from the Materials Project"}, "values": {"filled_shells": {"Rb 4p": {"electrons_per_atom": 6.0, "centre_eV": -8.35, "lower_mark_eV": -8.5, "upper_mark_eV": -7.8}, "Ti 3d": {"electrons_per_atom": 2.0, "centre_eV": -2.96, "lower_mark_eV": -4.2, "upper_mark_eV": -1.2}, "O 2p": {"electrons_per_atom": 4.9, "centre_eV": -2.16, "lower_mark_eV": -4.0, "upper_mark_eV": -0.6}}, "shares_within_0.3_eV_of_the_valence_band_top_percent": {"O 2p": 93, "Ti 3d": 5, "the rest": 2}, "shares_within_0.3_eV_of_the_conduction_band_bottom_percent": {"Ti 3d": 92, "O 2p": 6, "the rest": 2}, "shares_of_the_highest_filled_state_percent": {"O 2p": 93, "Ti 3d": 5, "the rest": 2}, "shares_of_the_lowest_empty_state_percent": {"Ti 3d": 97, "O 2p": 3}}, "ground_state": {"method": "r²SCAN", "program": "our DFT code", "energy_above_hull_meV_per_atom": 0, "magnetic_order": "none"}, "notes_on_the_results": {"notes": ["The highest energy at which Rb 4p holds most of the states is −8.00 eV, and the next band begins 3.20 eV above that."]}, "run_times": {"this_property": ["Our DFT code, r²SCAN single point with density of states (21 atoms, 147 k-points, 1,575-point k-mesh for the density of states): 77 s on 16 vCPUs (AMD EPYC)."]}}